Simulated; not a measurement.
{"material": "amorphous SiO₂/largely crystalline HfO₂ with an oxide layer of 50% Mg and 50% Nb", "family": "dipole layers between amorphous silica and largely crystalline hafnia", "design": {"dopant": "Nb", "codopant": "Mg", "share": 50}, "added_cations_1e14_per_cm2": {"Mg": 3.63, "Nb": 3.63}, "method": "Learned potentials made this structure. NEP89 quenched the two films, and PET-MAD relaxed them, and then, with every mass set to 25 u, melted the middle of the stack at 5000 K, held it at 3200 K for 4.5 ps, cooled it to 1400 K in 9 ps and then to 100 K, and relaxed it. r²SCAN in our DFT code at 500 eV (PAW, Γ point, dipole correction) then relaxed it for up to 12 steps, towards 0.12 eV/Å. Atoms tagged 0 stayed where the potentials put them, and those tagged 2 moved as one body. The undoped stacks' and crystalline oxides' values were calculated beforehand in our DFT code, with the same PAW files. A threshold shift is the vacuum step of a blank, which is the same stack with a layer of HfO₂, less this stack's.", "check_against_measurements": {"summary": "This method missed its check against measured shifts twice. At first, against the stack with no layer, only three of La, Al, Y, Mg and Sc had the right sign, where four were asked. The blank was brought in after that, and Ti, Ta, Sr and three lanthanides were tried, the last with Y standing in for them in the melt. Differences between layers were then 0.32 V off (root mean square), where 0.25 was allowed and predicting no change gives 0.44. Against the blank, ten of the 11 shifts were too negative, and two of the three measured as positive weren't reproduced. The most negative shift was about twice the largest reported for it, and for the four new elements with negative measured shifts, differences were no better than predicting none. So the check supports a large change's direction, and not its size. Most measured doses are unknown, and two values are inferred from abstracts. The other elements, and the gap, thickness and energy, are unchecked.", "properties": {"threshold shift": {"bar": "missed, with differences between layers 0.32 V off, where 0.25 was allowed and predicting no change gives 0.44, and two of three measured positive shifts not reproduced", "least_change_taken_as_resolved": "0.75 V"}}}, "limits": "There is no silicon channel, gate metal or fixed charge, and the layer was put at the interface by hand. The potentials have no explicit long-range electrostatics. PET-MAD's energies favour large dipoles more than r²SCAN's do, so it probably exaggerates differences between layers. The slab's free faces can set its gap. The melt's height is fixed by an assumed volume for each oxide, which the added thickness mostly repeats.", "zero_of_the_shifts": "The blank only adds HfO₂ to HfO₂, which should shift nothing, yet its vacuum step lies 0.26 ± 0.05 V from that of the stack with no layer, for an unknown cause. So the zero of these shifts is unsure by about that much, and those from the blank were mostly more negative than the measured ones. This layer's mean shift is negative from the blank and positive from the stack with no layer, so the calculation doesn't show which way it moves a threshold.", "cells": 128, "threshold_shift_V": {"mean": -0.062, "standard_error": 0.082}, "added_thickness_angstrom": {"mean": 2.393, "standard_error": 0.024}, "slab_gap_r2SCAN_plus_HSE06_opening_eV": {"mean": 4.144, "standard_error": 0.05}, "energy_per_cation_from_crystalline_oxide_eV": {"mean": 0.043, "standard_error": 0.03}, "single_cells_shifts_V": [0.33, 0.33, -0.47, -0.3, -1.84, 1.51, -1.69, -0.98, -1.99, 0.39, -1.56, -0.57, -0.26, -0.38, -0.54, 0.73, 0.19, 0.27, 1.17, 1.26, -0.46, -1.21, -0.15, -0.17, 0.28, 0.92, -0.29, -0.56, -1.22, -0.32, 0.64, -1.94, -0.35, 1.6, -0.22, -1.65, -0.92, 0.74, 1.47, 1.18, 1.42, 0.02, 0.93, -0.22, 0.17, 0.12, -0.17, 1.48, 0.95, -0.48, 0.24, -1.46, 0.94, -0.81, -0.38, -0.05, -0.55, -0.2, 0.41, -0.92, 1.58, 0.68, -0.47, -0.62, -0.82, -0.65, 1.55, -0.91, 1.44, -0.78, -2.21, 0.14, 0.37, 0.11, -0.71, 0.02, 1.3, -2.36, -0.28, -0.49, -0.13, 0.12, 1.77, -0.67, 1.18, 0.28, 0.66, 0.85, -0.8, 0.42, -1.38, -1.58, 1.03, -0.96, 0.33, 0.75, -2.36, 0.11, -0.99, -0.04, -1.19, -0.88, 0.3, 0.74, 0.41, 0.45, 0.21, -0.31, 0.43, -1.49, 0.72, -0.5, 1.13, -0.14, -0.31, -0.17, -0.48, 1.15, 2.2, -0.55, -0.13, -0.11, 0.26, -0.28, 0.04, 0.21, 0.24, 0.3], "report": "Means over 128 cells, each ± its standard error. Of its oxygens, 44% also bind Si and 51% Hf. Its depths have a standard deviation of 2.2 Å.\nNb: effective coordination number 4.6, with Nb–O bonds of 1.91 Å. Of its oxygens, 26% also bind Si and 58% Hf. Its depths have a standard deviation of 1.8 Å.\nAgainst the stack with no layer, Si–O–Si bridges change by −1.8 ± 0.2 a cell, and oxygens on just one Si by +3.8 ± 0.4. Against the blank, whose HfO₂ itself opens about two bridges, they change by +0.2 ± 0.2 and −0.3 ± 0.4.\nThickness added to the stack with no layer: +2.39 ± 0.02 Å. The melt was held 2.36 Å taller, by an assumed 32.5 Å³ for each added cation with its oxygen, so this thickness mostly repeats an input.\nGap of the whole slab: 4.14 ± 0.05 eV, against 5.09 in the blank. It is r²SCAN's mean of 3.01 eV, plus the 1.13 eV that HSE06 adds in 4 of the cells.\nIn r²SCAN the highest filled state lies 95% on O, with 27% in the two unmelted outer layers. In r²SCAN the lowest empty state lies 61% on Nb, 33% on O, with 2% in the two unmelted outer layers. A state's shares are as our DFT code divides it among the atoms, and another division would give other shares.\nEnergy to take in a cation from MgO (space group 225, relaxed in r²SCAN in VASP) and Nb₂O₅ (space group 15, relaxed in r²SCAN in VASP): +0.04 ± 0.03 eV. It includes what the fast quench leaves in the glass.\nr²SCAN's root mean square force on the melted atoms was 0.20 eV/Å before it relaxed them. The largest force left in a cell has a median of 0.10 eV/Å, and is at most 1.50.", "run_times": ["melt and quench of 2 cells with the learned potential PET-MAD, 64 runs (166 atoms): 3,460 to 5,289 s each on 4 vCPUs (AMD EPYC).", "r²SCAN relaxation in our DFT code, 128 runs (166 atoms): 103 to 1,461 s each on 16 vCPUs (AMD EPYC, Intel Xeon).", "HSE06 single point in our DFT code, 4 runs (166 atoms): 423 to 511 s each on 16 vCPUs (AMD EPYC)."]}